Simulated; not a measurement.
{"formula": "Cs2TlCd2F7", "space_group": "I4/mmm", "property": "spin–orbit splittings at the band edges", "method": {"name": "r²SCAN with spin–orbit coupling", "program": "dft", "known_error": "In our tests on 11 semiconductors with no atom heavier than tellurium, r²SCAN's split-off energies were typically 5% under the measured ones (in Carrier and Wei, arXiv:cond-mat/0403409), while its gaps are usually too narrow, and its spin splittings have had only one test against measurement (Sakano et al., arXiv:1205.3005)."}, "notes": ["The bands, and so the gap, were made self-consistent with spin–orbit coupling, with no atom moved.", "The crystal has an inversion, which with time reversal keeps every level twofold, so no band's spins are split.", "Coordinates of k are in the reciprocal axes of the conventional cell.", "The remaining notes are on the crystal's structure and ground state.", "Without spin–orbit coupling, the gap in r²SCAN of a halide of Tl or Pb is typically about 10% too narrow."], "values": {"r²SCAN_gap_without_the_coupling_eV": 4.77, "r²SCAN_gap_with_the_coupling_eV": 4.67, "valence_top_at": "zone-boundary point k = (0.5, 0.5, 0)", "conduction_bottom_at": "zone-boundary point k = (0, 0, 1)", "valence_spin_splitting_meV": 0, "valence_spin_splitting_coefficient_α_eV_Å": 0, "conduction_spin_splitting_meV": 0, "conduction_spin_splitting_coefficient_α_eV_Å": 0}, "structure": {"cell": {"a": 4.451, "c": 23.469}, "sites": [["Cs", "4e", 0, 0, 0.1845], ["Tl", "2a", 0, 0, 0], ["Cd", "4e", 0, 0, 0.4062], ["F", "2b", 0, 0, 0.5], ["F", "4e", 0, 0, 0.3119], ["F", "8g", 0, 0.5, 0.0914]], "relaxed_in": "r²SCAN", "starting_structure": "a calculated one from the Alexandria database"}, "ground_state": {"method": "r²SCAN", "program": "dft", "energy_above_hull_meV_per_atom": 26, "magnetic_order": "none"}, "notes_on_the_results": {"notes": ["Without the coupling, the valence edge at the zone-boundary point k = (0.5, 0.5, 0.5) has three levels within 22 meV. With it, the second pair of levels there lies 1.3 meV lower than the first, and the third 22 meV lower. The closest fit to one threefold level has a split-off energy of under 1 meV. That doesn't count as a value, since unrelated levels can fit so small an energy by chance.", "Without the coupling, the conduction edge isn't a threefold level that lies clear of the other bands, so it gets no split-off energy."]}, "run_times": {"this_property": ["r²SCAN+SOC single point with band energies (12 atoms, 49 k-points, with a search for the band edges over many further k-points): 16 s on 16 vCPUs (Intel Xeon)."]}}